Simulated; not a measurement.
{"formula": "CaPtGaSn", "space_group": "Cmc2_1", "property": "Bader charges", "method": {"name": "r²SCAN, with Bader's analysis of the density", "program": "our DFT code", "known_error": "In our tests on over 100 crystals, our DFT code's and VASP's mean charges of an element differed by 0.01 e in the median, and by about 0.3 e at most, in perchlorates, where our DFT code's match a calculation with all the electrons."}, "notes": ["A Bader charge is not an oxidation state: in a salt it's usually smaller, and in an alloy it also counts how the atoms share the space.", "Our own script averages the atoms' charges, and gives any maximum of the density on a bond between two like atoms of a non-metal or metalloid to those atoms.", "Electrons between the atoms, as in an electride, count as an atom's unless the density has a maximum there.", "The values leave out spin–orbit coupling."], "structure": {"cell": {"a": 4.38, "b": 10.661, "c": 7.125}, "sites": [["Ca", "4a", 0, 0.0751, 0], ["Pt", "4a", 0, 0.2079, 0.4768], ["Ga", "4a", 0, 0.3465, 0.7826], ["Sn", "4a", 0, 0.3697, 0.1815]], "relaxed_in": "r²SCAN", "starting_structure": "a calculated one from the Open Quantum Materials Database"}, "values": {"mean_charges_e": {"Ca": 1.39, "Pt": -1.55, "Ga": 0.14, "Sn": 0.02}, "mean_basin_volumes_Å3": {"Ca": 13.7, "Pt": 26.4, "Ga": 18.1, "Sn": 25.0}}, "ground_state": {"method": "r²SCAN", "program": "our DFT code", "energy_above_hull_meV_per_atom": 0, "magnetic_order": "none"}, "run_times": {"this_property": ["Our DFT code, r²SCAN single point with Bader charges (8 atoms, 576 k-points): 37 s on 4 vCPUs (AMD EPYC)."]}}